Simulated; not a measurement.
{"formula": "Ba4InSbO8", "space_group": "Cmmm", "property": "Mössbauer parameters", "of": {"nucleus": "121Sb"}, "method": {"name": "r²SCAN", "program": "dft", "known_error": "In our tests its isomer shifts missed 16 measured ones by 0.5 mm/s on average, and its quadrupole couplings missed 83 measured ones of various elements, three of them Sb's, by 10% in the median."}, "notes": ["The parameters are for atoms at rest. Velocities are for the γ ray of 37.13 keV. The coupling is eQVzz, for the ground level's tabulated quadrupole moment Q of −543 mb (Stone, IAEA, INDC(NDS)-0833, 2021).", "The isomer shift is against InSb, from the density at the nucleus by a straight line that is fitted to the measured shifts of 16 sites. In our tests that line put InSb itself at +0.47 mm/s, and not at zero. How well it ranks similar crystals hasn't been tested.", "Spin–orbit coupling is left out, which can move the gradients at and beside In and Sb. In our tests it moved some heavy elements' by next to nothing, and Bi's in Bi₂Se₃ by over half.", "The remaining notes are on the crystal's structure and ground state.", "The gap in r²SCAN is typically 20 to 30% too narrow, by our tests."], "structure": {"cell": {"a": 5.903, "b": 13.291, "c": 5.919}, "sites": [["Ba", "4i", 0, 0.3538, 0], ["Ba", "4j", 0, 0.1457, 0.5], ["In", "2a", 0, 0, 0], ["Sb", "2c", 0.5, 0, 0.5], ["O", "4i", 0, 0.1598, 0], ["O", "4j", 0, 0.348, 0.5], ["O", "8o", 0.2608, 0, 0.2641]], "relaxed_in": "r²SCAN", "starting_structure": "a calculated one from the Materials Project"}, "values": {"sites": {"Sb": {"isomer_shift_mm_per_s": 7.85, "quadrupole_coupling_mm_per_s": 1.13, "Vzz_1e21_V_per_m2": -2.59, "asymmetry": 0.17, "Vzz_axis": "along b (towards a neighbouring O)"}}}, "ground_state": {"method": "r²SCAN", "program": "dft", "energy_above_hull_meV_per_atom": 0, "magnetic_order": "none"}, "notes_on_the_results": {"notes": ["By Löwdin's projections, Sb's valence shell holds 0.95 s and 1.81 p electrons, of which the p orbital along the axis of Vzz holds 0.61 electrons, and the two across it 0.60 each on average. These counts move charge from anions to cations, so they compare only between sites with like neighbours, and to about 0.03 electron. In our tests an imbalance of under 0.2 electron followed the gradient poorly. In a few test crystals an s electron was worth about −19 mm/s of shift, and a p electron +1."]}, "run_times": {"this_property": ["r²SCAN single point with electric field gradients (14 atoms, 200 k-points): 17 s on 4 vCPUs (AMD EPYC).", "r²SCAN single point (14 atoms, 200 k-points): 23 s on 4 vCPUs (AMD EPYC).", "Together these used 2.7 vCPU-minutes."]}}